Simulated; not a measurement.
{"formula": "LiMgAs", "space_group": "F-43m", "property": "refractive index and optical absorption", "method": {"name": "r²SCAN by independent particles, moved to HSE06's gap, without excitons, local fields, phonons or spin–orbit coupling", "program": "dft", "known_error": "In our tests on 54 crystals with direct gaps over 1.2 eV, it missed the refractive index measured below the gap by 3% on average, while Abbe numbers were about a quarter too high, and absorption near the edge was often only half the measured."}, "notes": ["The onsets share the error of HSE06's gap. In our tests on 150 semiconductors to which it gave 1 to 4 eV, HSE06 missed the measured gap by 0.3 eV on average, and was up to about 1 eV too narrow in ionic ones.", "The remaining notes are on the crystal's structure and ground state.", "The gap in r²SCAN is typically 20 to 30% too narrow, by our tests."], "caution": "Some of these results are doubtful; see the notes after them.", "values": {"refractive_index_at_long_wavelengths": 2.64, "electronic_permittivity": 6.97, "refractive_index_at_589_nm": 2.9, "abbe_number": null, "onset_of_direct_absorption_at_1_per_μm_eV": 2.53, "onset_above_band_gap_eV": 0.59, "onset_of_direct_absorption_at_10_per_μm_eV": 3.5, "direct_absorption_at_589_nm_per_μm": 0, "efficiency_of_an_ideal_solar_cell_0.5_μm_thick_by_direct_absorption_percent": 8.4}, "structure": {"cell": {"a": 6.164}, "sites": [["Li", "4a", 0, 0, 0], ["Mg", "4b", 0.5, 0.5, 0.5], ["As", "4c", 0.25, 0.25, 0.25]], "relaxed_in": "r²SCAN", "starting_structure": "a calculated one from the Materials Project"}, "ground_state": {"method": "r²SCAN", "program": "dft", "energy_above_hull_meV_per_atom": 0, "magnetic_order": "none"}, "notes_on_the_results": {"notes": ["Every transition is moved up by 0.12 eV, which makes the least direct gap 2.50 eV, as in HSE06. The band gap in HSE06 is 1.94 eV, and without phonons nothing is absorbed between the two.", "The transition across r²SCAN's least direct gap, at Γ, is allowed: its Kane energy 2|p|²/m is 13.02 eV, as a mean over polarisations. That is summed over the 3 transitions within about 0.03 eV of the lowest.", "Up to 9 eV, the mean ε₂, smoothed, has peaks of 26 at 4.7 eV and 18 at 5.6 eV.", "The index rises by 0.2898 from 656 to 486 nm, for an Abbe number of 6.6, which doesn't count, since the crystal absorbs at or near those wavelengths.", "Sunlight (AM1.5G) offers 15.9 mA/cm² above the band gap of 1.94 eV, of which a film 500 nm thick on a mirror, with no reflection at its front, absorbs 5.6 by direct transitions. With only the radiative loss of a perfect absorber with that gap, a film's efficiency would be 8.4%. With so indirect a gap a real film also absorbs with a phonon's help, as silicon does, and could be far more efficient.", "Spin–orbit coupling, which is left out, narrows the band gap by 0.09 eV, and may move the onsets by as much."]}, "run_times": {"this_property": ["HSE06 single point (3 atoms, 6×6×6 k-mesh): 11 s on 16 vCPUs (AMD EPYC).", "r²SCAN single point with independent-particle optics, 2 runs (3 atoms, 7×7×7 k-mesh): 2 s (1 k-point for the optics, 6 empty bands) and 6 s (13 empty bands) on 4 vCPUs.", "Together these used 3.5 vCPU-minutes."]}}